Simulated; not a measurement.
{"formula": "UHf3Se8", "space_group": "C2/m", "property": "electric field gradients and quadrupole couplings", "method": {"name": "r²SCAN+rVV10", "program": "dft", "known_error": "In our tests on 74 crystals, none a known magnet or with a U, 83 quadrupole couplings lay typically 10% from the measured ones, but small ones can be far off, and in four salts with nearly degenerate d orbitals Fe's Mössbauer splittings were mostly 1.6 to 3 times too large."}, "notes": ["The gradients are for atoms at rest. Vzz is the tensor's principal value of largest size. A coupling is the size of eQVzz/h, for the isotope's tabulated quadrupole moment Q (Stone, IAEA, INDC(NDS)-0833, 2021). A site's number counts its element's sites in the structure's order.", "Spin–orbit coupling is left out, which can move the gradients at and beside U and Hf. In our tests it moved some heavy elements' by next to nothing, and Bi's in Bi₂Se₃ by over half.", "The gradients are those of the magnetic state, whose order, uneven filling of the orbitals or slight distortion can give a site a gradient or an asymmetry that the structure's symmetry forbids. Where it makes a site's atoms differ, the largest is given. An NQR line leaves out the hyperfine field of that order, which would split it.", "The remaining notes are on the crystal's structure and ground state.", "A partly filled 5f shell has several states in r²SCAN, and a calculation can end in one that is up to 0.1 eV per atom above the lowest, with another gap and another ranking of the magnetic orders.", "The ground state's moments on uranium are the spins alone, without the orbital moments that spin–orbit coupling brings. The real moments on uranium, and their order, may be quite different, or they may vanish.", "r²SCAN puts the filled 5f levels of uranium too high and the empty ones too low, which can close a gap.", "r²SCAN+rVV10 can give a metal moments that are too large, or that the real one lacks, and can choose the wrong order."], "caution": "Some of these results are doubtful; see the notes after them.", "structure": {"cell": {"a": 13.334, "b": 7.719, "c": 7.724, "beta": 125.19}, "sites": [["U", "2a", 0, 0, 0], ["Hf", "2b", 0, 0.5, 0], ["Hf", "4e", 0.25, 0.25, 0], ["Se", "4i", 0.2565, 0, 0.2459], ["Se", "4i", 0.2523, 0, 0.7579], ["Se", "8j", 0.0051, 0.2619, 0.754]], "relaxed_in": "r²SCAN+rVV10", "starting_structure": "a calculated one from the Alexandria database"}, "values": {"sites": {"U": {"Vzz_1e21_V_per_m2": null}, "Hf1": {"Vzz_1e21_V_per_m2": 4.57, "asymmetry": 0.79, "Vzz_axis": "towards a neighbouring Se", "isotope": "177Hf", "quadrupole_coupling_size_MHz": 373, "highest_NQR_line_MHz": 74.5}, "Hf2": {"Vzz_1e21_V_per_m2": 4.45, "asymmetry": 0.73, "Vzz_axis": "towards a neighbouring Se", "isotope": "177Hf", "quadrupole_coupling_size_MHz": 363, "highest_NQR_line_MHz": 73.3}, "Se1": {"Vzz_1e21_V_per_m2": -4.1, "asymmetry": 0.48}, "Se2": {"Vzz_1e21_V_per_m2": -2.74, "asymmetry": 0.06}, "Se3": {"Vzz_1e21_V_per_m2": -3.59, "asymmetry": 0.82}}}, "ground_state": {"method": "r²SCAN+rVV10", "program": "dft", "energy_above_hull_meV_per_atom": 43, "magnetic_order": "antiferromagnetic"}, "notes_on_the_results": {"notes": ["In 10²¹ V/m², Vzz comes out as +6.92 (asymmetry 0.07) at U. That isn't given as a value, since the f shell may be partly filled, and this calculation can't be relied on for which of its orbitals are filled.", "At Se1, Se2 and Se3, a coarser mesh of k-points may change the gradient by up to a quarter, or by 0.04 × 10²¹ V/m² where it is small.", "Where the asymmetry is near 1, Vzz's sign and axis say little.", "The remaining notes are on the crystal's structure and ground state.", "The crystal's structure is within 0.1 Å of space group R-3m."]}, "run_times": {"this_property": ["r²SCAN+rVV10 single point with electric field gradients, 2 runs (24 atoms, spin-polarised): 17 min (192 k-points) and 26 min (288 k-points) on 32 vCPUs (Intel Xeon)."]}}